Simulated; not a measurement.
{"series": "Ions by the loss of Br from CHBrX, in the gas", "what_changes": "the ligand X", "about": "These values are gathered from the members' own records, and the series may have further members that aren't given here. A pair of members is compared in the methods that have both. The methods disagree on it if two put it in opposite orders, each by more than any stated margin, and it's otherwise too close to tell if one is within that margin. Signs are counted likewise. A percentage is null where the mean size is within the margin. Agreement between methods doesn't show that they're right.", "quantities": [{"quantity": "the threshold at 0 K of dissociative attachment, with the electron on what is lost, in eV", "methods_and_checks": ["A threshold is the least energy that an electron has to bring for the parts at rest, with no barrier or resonance calculated, and a negative one means that the step gives out energy. Single points in PySCF, in a triple-zeta basis with diffuse functions (quadruple zeta for CCSD(T)), on ωB97X-D3(BJ) structures, with a shared spin–orbit shift and, unless the value is vertical, zero-point energy. A member may never have been made. Each ion has the lowest form that any start reached. Other isomers weren't searched for, and may lie lower. Thresholds of attachment aren't checked against measurements."], "members": [{"member": "e⁻ + CHFBr → CHF + Br⁻ (X = F)", "ωB97M-V": -0.58, "PBE0-D3(BJ)": -0.15, "r²SCAN-D4": -0.22, "B2GP-PLYP-D3(BJ)": -0.43, "CCSD(T)": -0.59}, {"member": "e⁻ + CHClBr → CHCl + Br⁻ (X = Cl)", "note": "The methods disagree on the spin of CHCl: the triplet is lower in PBE0-D3(BJ), by up to 0.04 eV. The relaxed CHCl is taken as the singlet in every method. In the reference determinant of CCSD(T), CHCl is a mixture of spins (⟨S²⟩ is 0.42, against 0.00 for a pure singlet), which makes CCSD(T) less sure.", "ωB97M-V": -0.37, "PBE0-D3(BJ)": 0.0, "r²SCAN-D4": -0.18, "B2GP-PLYP-D3(BJ)": -0.23, "CCSD(T)": -0.35}, {"member": "e⁻ + CHBrI → CHI + Br⁻ (X = I)", "note": "The methods disagree on the spin of CHI: the triplet is lower in PBE0-D3(BJ) and r²SCAN-D4, by up to 0.25 eV. The relaxed CHI is taken as the singlet in every method. In the reference determinant of CCSD(T), CHI is a mixture of spins (⟨S²⟩ is 0.48, against 0.00 for a pure singlet), which makes CCSD(T) less sure.", "ωB97M-V": -0.23, "PBE0-D3(BJ)": 0.07, "r²SCAN-D4": 0.03, "B2GP-PLYP-D3(BJ)": -0.13, "CCSD(T)": -0.27}], "agreement": {"margin": 0.05, "all methods": {"on_each_member's_sign": {"agree": 1, "disagree": 1, "too_close_to_tell": 1}, "on_each_pair's_order": {"agree": 2, "disagree": 0, "too_close_to_tell": 1}}, "PBE0-D3(BJ) against ωB97M-V": {"on_each_member's_sign": {"agree": 1, "disagree": 1, "too_close_to_tell": 1}, "on_each_pair's_order": {"agree": 3, "disagree": 0}, "mean_difference": 0.367, "mean_absolute_difference_as_percent_of_the_mean_size": 93.2, "mean_absolute_difference_in_changes_between_members_as_percent_of_their_mean_size": 37.1}, "r²SCAN-D4 against ωB97M-V": {"on_each_member's_sign": {"agree": 2, "disagree": 0, "too_close_to_tell": 1}, "on_each_pair's_order": {"agree": 2, "disagree": 0, "too_close_to_tell": 1}, "mean_difference": 0.27, "mean_absolute_difference_as_percent_of_the_mean_size": 68.6, "mean_absolute_difference_in_changes_between_members_as_percent_of_their_mean_size": 48.6}, "B2GP-PLYP-D3(BJ) against ωB97M-V": {"on_each_member's_sign": {"agree": 3, "disagree": 0}, "on_each_pair's_order": {"agree": 3, "disagree": 0}, "mean_difference": 0.13, "mean_absolute_difference_as_percent_of_the_mean_size": 33.1, "mean_absolute_difference_in_changes_between_members_as_percent_of_their_mean_size": 14.3}, "CCSD(T) against ωB97M-V": {"on_each_member's_sign": {"agree": 3, "disagree": 0}, "on_each_pair's_order": {"agree": 3, "disagree": 0}, "mean_difference": -0.01, "mean_absolute_difference_as_percent_of_the_mean_size": 5.9, "mean_absolute_difference_in_changes_between_members_as_percent_of_their_mean_size": 17.1}}}, {"quantity": "the threshold at 0 K of dissociative ionisation, in eV", "methods_and_checks": ["A threshold is the least energy that an electron has to bring for the parts at rest, with no barrier or resonance calculated, and a negative one means that the step gives out energy. Single points in PySCF, in a triple-zeta basis with diffuse functions (quadruple zeta for CCSD(T)), on ωB97X-D3(BJ) structures, with a shared spin–orbit shift and, unless the value is vertical, zero-point energy. A member may never have been made. Each ion has the lowest form that any start reached. Other isomers weren't searched for, and may lie lower. The check that follows covers only the members that are marked as within it. On 16 measured thresholds of dissociative ionisation (of halomethanes, three hydrides and three carbonyls), ωB97M-V is off by a mean of 0.25 eV (2.1%), which passes the limit of 3% that was set beforehand, as do its trends."], "members": [{"member": "e⁻ + CHClBr → CHCl⁺ + Br + 2 e⁻ (X = Cl)", "ωB97M-V": 12.0, "PBE0-D3(BJ)": 12.25, "r²SCAN-D4": 12.23, "B2GP-PLYP-D3(BJ)": 12.01, "CCSD(T)": 12.04}, {"member": "e⁻ + CHBrI → CHI⁺ + Br + 2 e⁻ (X = I)", "ωB97M-V": 11.63, "PBE0-D3(BJ)": 11.8, "r²SCAN-D4": 11.75, "B2GP-PLYP-D3(BJ)": 11.56, "CCSD(T)": 11.51}], "agreement": {"margin": 0.05, "all methods": {"on_each_member's_sign": {"agree": 2, "disagree": 0}, "on_each_pair's_order": {"agree": 1, "disagree": 0}}, "PBE0-D3(BJ) against ωB97M-V": {"on_each_member's_sign": {"agree": 2, "disagree": 0}, "on_each_pair's_order": {"agree": 1, "disagree": 0}, "mean_difference": 0.21, "mean_absolute_difference_as_percent_of_the_mean_size": 1.8, "mean_absolute_difference_in_changes_between_members_as_percent_of_their_mean_size": 21.6}, "r²SCAN-D4 against ωB97M-V": {"on_each_member's_sign": {"agree": 2, "disagree": 0}, "on_each_pair's_order": {"agree": 1, "disagree": 0}, "mean_difference": 0.175, "mean_absolute_difference_as_percent_of_the_mean_size": 1.5, "mean_absolute_difference_in_changes_between_members_as_percent_of_their_mean_size": 29.7}, "B2GP-PLYP-D3(BJ) against ωB97M-V": {"on_each_member's_sign": {"agree": 2, "disagree": 0}, "on_each_pair's_order": {"agree": 1, "disagree": 0}, "mean_difference": -0.03, "mean_absolute_difference_as_percent_of_the_mean_size": 0.3, "mean_absolute_difference_in_changes_between_members_as_percent_of_their_mean_size": 21.6}, "CCSD(T) against ωB97M-V": {"on_each_member's_sign": {"agree": 2, "disagree": 0}, "on_each_pair's_order": {"agree": 1, "disagree": 0}, "mean_difference": -0.04, "mean_absolute_difference_as_percent_of_the_mean_size": 0.7, "mean_absolute_difference_in_changes_between_members_as_percent_of_their_mean_size": 43.2}}}, {"quantity": "the threshold at 0 K of dissociative attachment, with the electron on what remains, in eV", "methods_and_checks": ["A threshold is the least energy that an electron has to bring for the parts at rest, with no barrier or resonance calculated, and a negative one means that the step gives out energy. Single points in PySCF, in a triple-zeta basis with diffuse functions (quadruple zeta for CCSD(T)), on ωB97X-D3(BJ) structures, with a shared spin–orbit shift and, unless the value is vertical, zero-point energy. A member may never have been made. Each ion has the lowest form that any start reached. Other isomers weren't searched for, and may lie lower. Thresholds of attachment aren't checked against measurements."], "members": [{"member": "e⁻ + CHClBr → CHCl⁻ + Br (X = Cl)", "ωB97M-V": 1.69, "PBE0-D3(BJ)": 1.92, "r²SCAN-D4": 1.85, "B2GP-PLYP-D3(BJ)": 1.76, "CCSD(T)": 1.68}, {"member": "e⁻ + CHBrI → CHI⁻ + Br (X = I)", "ωB97M-V": 1.3, "PBE0-D3(BJ)": 1.49, "r²SCAN-D4": 1.42, "B2GP-PLYP-D3(BJ)": 1.39, "CCSD(T)": 1.28}], "agreement": {"margin": 0.05, "all methods": {"on_each_member's_sign": {"agree": 2, "disagree": 0}, "on_each_pair's_order": {"agree": 1, "disagree": 0}}, "PBE0-D3(BJ) against ωB97M-V": {"on_each_member's_sign": {"agree": 2, "disagree": 0}, "on_each_pair's_order": {"agree": 1, "disagree": 0}, "mean_difference": 0.21, "mean_absolute_difference_as_percent_of_the_mean_size": 14.0, "mean_absolute_difference_in_changes_between_members_as_percent_of_their_mean_size": 10.3}, "r²SCAN-D4 against ωB97M-V": {"on_each_member's_sign": {"agree": 2, "disagree": 0}, "on_each_pair's_order": {"agree": 1, "disagree": 0}, "mean_difference": 0.14, "mean_absolute_difference_as_percent_of_the_mean_size": 9.4, "mean_absolute_difference_in_changes_between_members_as_percent_of_their_mean_size": 10.3}, "B2GP-PLYP-D3(BJ) against ωB97M-V": {"on_each_member's_sign": {"agree": 2, "disagree": 0}, "on_each_pair's_order": {"agree": 1, "disagree": 0}, "mean_difference": 0.08, "mean_absolute_difference_as_percent_of_the_mean_size": 5.4, "mean_absolute_difference_in_changes_between_members_as_percent_of_their_mean_size": 5.1}, "CCSD(T) against ωB97M-V": {"on_each_member's_sign": {"agree": 2, "disagree": 0}, "on_each_pair's_order": {"agree": 1, "disagree": 0}, "mean_difference": -0.015, "mean_absolute_difference_as_percent_of_the_mean_size": 1.0, "mean_absolute_difference_in_changes_between_members_as_percent_of_their_mean_size": 2.6}}}]}